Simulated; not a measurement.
{"formula": "Y2MnCrO6", "space_group": "P2_1/c", "property": "effective masses", "method": {"name": "r²SCAN+U without spin–orbit coupling or phonons, as the bare bands' conductivity masses, averaged over each edge's carriers at 300 K", "program": "The DFT code and BoltzTraP2 26.3.1", "known_error": "We have no test on magnets or on bands as narrow as its electrons', whose masses depend strongly on the functional and the U, and whose real carriers often hop as small polarons."}, "notes": ["A carrier's mass is the harmonic mean over directions.", "The distance to the next band is the least at one k-point, among the states within 0.1 eV of the edge.", "The moments are held in their order, which a real crystal may have lost at 300 K. Another order, even of nearly the same energy, can halve or double a heavy mass.", "Values are capped at 50 mₑ. A heavier mass is only rough, and the interpolation's noise can make it far too light.", "These masses can depend strongly on the U, and with the same U two codes differed by a quarter in one of our tests. Real carriers in such a crystal may hop as small polarons, which are left out.", "The remaining notes are on the crystal's structure and ground state.", "In our tests on oxides, the gap in r²SCAN with a U missed measured ones by 0.5 eV on average, and was about as often too wide as too narrow.", "r²SCAN+U can choose the wrong magnetic order, or give one to a crystal that really has none."], "caution": "Some of these results are doubtful; see the notes after them.", "structure": {"cell": {"a": 7.511, "b": 5.257, "c": 5.641, "beta": 90.42}, "sites": [["Y", "4e", 0.2503, 0.0184, 0.4263], ["Mn", "2a", 0, 0, 0], ["Cr", "2b", 0.5, 0, 0], ["O", "4e", 0.0549, 0.203, 0.6792], ["O", "4e", 0.2506, 0.6108, 0.5374], ["O", "4e", 0.4448, 0.193, 0.698]], "relaxed_in": "r²SCAN+U (U = 1.7 eV on Mn and 1 eV on Cr)", "starting_structure": "a calculated one from the Materials Project"}, "values": {"electron_mass_mₑ": 8.0, "electron_masses_by_direction_mₑ": {"along c": 5.8, "along b": 6.0, "along a": 26}, "electron_density_of_states_mass_mₑ": 13, "effective_density_of_conduction_states_at_300_K_per_cm3": 1.1e+21, "distance_to_the_next_conduction_band_of_its_spin_eV": 0.07, "hole_mass_mₑ": 3.0, "hole_masses_by_direction_mₑ": {"along b": 1.8, "along c": 2.3, "along a": "over 50"}, "hole_density_of_states_mass_mₑ": 5.5, "effective_density_of_valence_states_at_300_K_per_cm3": 3.2e+20, "distance_to_the_next_valence_band_of_its_spin_eV": 0.0}, "ground_state": {"method": "r²SCAN+U", "program": "dft", "energy_above_hull_meV_per_atom": 9, "magnetic_order": "antiferromagnetic"}, "notes_on_the_results": {"notes": ["Holes: 1.81 mₑ along b, 2.26 along c and 140 along a, with a harmonic mean of 3.00. Their density-of-states mass, with all bands and valleys, is 5.48 mₑ. At the edge's own wavevector, the next band of its spin lies 0.34 eV lower. Among the states within 0.1 eV of the edge, that vertical distance falls to zero.", "The gap of these bands, 1.33 eV, is well under HSE06's, 2.70, but HSE06 can overstate the gaps of such compounds, so either may be the nearer.", "The magnetic cell is twice as large as the crystal's primitive cell. That folds the bands, so the next band can be the same one, brought from another wavevector."]}, "run_times": {"this_property": ["r²SCAN+U single point with band energies, 7 runs (40 atoms, 96 k-points, spin-polarised): from 2.0 min (bands at 2 k-points) to 8.5 min (bands at 320 k-points) on 16 vCPUs (AMD EPYC), summing to 42 min.", "BoltzTraP2, band interpolation and Boltzmann transport (40 atoms, 8 bands, 785 irreducible k-points): 18 s on 4 vCPUs (AMD EPYC).", "Together these used 11 vCPU-hours."]}}